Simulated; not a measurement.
{"formula": "K2CrF6", "space_group": "P6_3mc", "property": "effective masses", "method": {"name": "r²SCAN+U without spin–orbit coupling or phonons, as the bare bands' conductivity masses, averaged over each edge's carriers at 300 K", "program": "The DFT code and BoltzTraP2 26.3.1"}, "notes": ["A carrier's mass is the harmonic mean over directions.", "The distance to the next band is the least at one k-point, among the states within 0.1 eV of the edge.", "A density-of-states mass is that of one band with both spins which would hold as many carriers.", "The moments are held in their order, which a real crystal may have lost at 300 K. Another order, even of nearly the same energy, can halve or double a heavy mass.", "Values are capped at 50 mₑ. A heavier mass is only rough, and the interpolation's noise can make it far too light.", "These masses can depend strongly on the U, and with the same U two codes differed by a quarter in one of our tests. Real carriers in such a crystal may hop as small polarons, which are left out.", "The remaining notes are on the crystal's structure and ground state.", "In our tests on five chlorides and bromides, the gap in r²SCAN with a U was up to 1.5 eV too narrow. We have tested no fluoride, whose gap may be several eV too narrow.", "r²SCAN+U can choose the wrong magnetic order, or give one to a crystal that really has none."], "caution": "Some of these results are doubtful; see the notes after them.", "values": {"electron_mass_mₑ": 28, "electron_masses_by_direction_mₑ": {"in the ab plane": 21, "along c": "over 50"}, "electron_density_of_states_mass_mₑ": 9.6, "effective_density_of_conduction_states_at_300_K_per_cm3": 7.5e+20, "conduction_bottom_at": "Γ", "distance_to_the_next_conduction_band_of_its_spin_eV": 0.0, "distance_to_the_conduction_bottom_of_the_other_spin_eV": 1.47, "hole_mass_mₑ": 21, "hole_masses_by_direction_mₑ": {"in the ab plane": 14, "along c": "over 50"}, "hole_density_of_states_mass_mₑ": 16, "effective_density_of_valence_states_at_300_K_per_cm3": 1.6e+21, "valence_top_at": "M", "distance_to_the_next_valence_band_of_its_spin_eV": 0.0, "distance_to_the_valence_top_of_the_other_spin_eV": 1.54}, "structure": {"cell": {"a": 5.7, "c": 9.238}, "sites": [["K", "2a", 0, 0, 0], ["K", "2b", "1/3", "2/3", 0.2272], ["Cr", "2b", "1/3", "2/3", 0.8424], ["F", "6c", 0.1785, 0.8215, 0.7343], ["F", "6c", 0.4827, 0.5173, 0.9596]], "relaxed_in": "r²SCAN+U (U = 1 eV on Cr)", "starting_structure": "a calculated one from the Open Quantum Materials Database"}, "ground_state": {"method": "r²SCAN+U", "program": "dft", "energy_above_hull_meV_per_atom": 6, "magnetic_order": "ferromagnetic", "kind_of_order_is_decided_in_this_method": false}, "notes_on_the_results": {"notes": ["Electrons, whose edge lies at Γ: 21.1 mₑ in the ab plane and 87 along c, with a harmonic mean of 28.2. Their density-of-states mass, that of one band with both spins which would hold as many carriers as all their valleys do, is 9.60 mₑ. At the edge's own wavevector, the next band of its spin lies 0.04 eV higher. Among the states within 0.1 eV of the edge, that vertical distance falls to zero. The other spin's edge lies about 1.47 eV higher.", "Holes, whose edge lies at M: 14.5 mₑ in the ab plane and 180 along c, with a harmonic mean of 20.9. Their density-of-states mass, that of one band with both spins which would hold as many carriers as all their valleys do, is 15.8 mₑ. At the edge's own wavevector, the next band of its spin lies 0.03 eV lower. Among the states within 0.1 eV of the edge, that vertical distance falls to zero. The other spin's edge lies about 1.54 eV lower.", "The gap of these bands, 1.20 eV, is well under HSE06's, 3.28, but HSE06 can overstate the gaps of such compounds, so either may be the nearer.", "The remaining notes are on the crystal's structure and ground state.", "The crystal lies 6 meV per atom above another structure of this formula, one from OQMD in space group P-3m1.", "The magnetic order is undecided, since the lowest states are too close to rank with confidence."], "on_the_method": {"known_error": "We have no test on magnets or on bands as narrow as its electrons' and holes', whose masses depend strongly on the functional and the U, and whose real carriers often hop as small polarons."}}, "run_times": {"this_property": ["r²SCAN+U single point with band energies, 4 runs (18 atoms, 196 k-points, spin-polarised): from 21 s (bands at 30 k-points) to 2.0 min (bands at 320 k-points) on 16 vCPUs (Intel Xeon), summing to 4.7 min.", "BoltzTraP2, band interpolation and Boltzmann transport (18 atoms, 6 bands, 30 irreducible k-points): 3 s on 4 vCPUs (AMD EPYC).", "Together these used 75 vCPU-minutes."]}}